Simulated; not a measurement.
{"material": "amorphous Ag₅Se₉₅", "nominal_atomic_percent": {"Ag": 5.0, "Se": 95.0}, "how_its_cells_were_made": "The learned potential PET-MAD-S 1.6 cooled 6 melts of about 99 atoms (starting temperature 700 K) at 5.1 to 5.6 K/ps, under 1 GPa and with its pressure corrected to DFT's, to 45% of their starting temperature, and then to 300 K in a few ps. VASP, in r²SCAN+rVV10 without spin, then relaxed each glass's atoms and volume at 0 K. The melts were cooled under a load, which was chosen to bring six trial glasses near their measured densities. So fast a quench leaves more disorder than a real glass has, and the composition may really crystallise or unmix.", "cell": "Number 4 of 6. One cell's values scatter about the glass's.", "atoms_in_the_cell": {"Ag": 6, "Se": 95}, "structure": {"method": "A learned potential's quench, last relaxed in r²SCAN+rVV10 by our DFT code.", "cubic_cell_side_angstrom": 14.334, "positions_angstrom": {"Ag": [[8.74, 5.12, 5.86], [10.94, 9.09, 6.76], [4.64, 8.0, 3.48], [6.86, 1.61, 7.72], [2.77, 3.9, 3.91], [12.69, 6.87, 5.34]], "Se": [[10.02, 14.07, 2.12], [8.72, 12.41, 13.46], [13.52, 12.19, 0.41], [12.4, 7.28, 10.08], [2.61, 10.42, 8.69], [14.08, 12.31, 9.07], [12.77, 7.92, 13.95], [7.93, 4.69, 10.86], [2.13, 11.36, 2.34], [6.7, 8.32, 5.21], [7.73, 2.7, 5.52], [1.1, 5.13, 5.64], [7.09, 2.84, 2.31], [7.53, 7.73, 9.07], [13.61, 8.78, 6.81], [1.63, 12.79, 12.2], [9.05, 0.77, 5.34], [9.37, 6.66, 14.3], [11.2, 4.81, 4.89], [9.52, 7.07, 7.74], [4.33, 1.48, 4.43], [6.7, 3.27, 12.2], [13.39, 3.62, 1.96], [10.94, 5.76, 9.06], [1.16, 6.55, 2.48], [4.01, 9.91, 6.85], [12.24, 11.44, 3.83], [9.55, 10.2, 14.08], [2.88, 7.85, 1.59], [2.05, 1.61, 9.71], [10.43, 11.61, 7.09], [6.03, 0.32, 9.73], [10.11, 11.86, 2.88], [6.87, 11.58, 1.41], [4.96, 3.69, 7.58], [10.31, 8.5, 4.16], [1.04, 2.43, 2.41], [4.98, 8.6, 10.63], [0.96, 3.06, 6.67], [7.13, 10.67, 4.92], [5.59, 8.81, 14.05], [4.99, 5.23, 4.01], [11.93, 2.7, 5.53], [10.45, 2.51, 9.02], [13.91, 2.24, 12.69], [5.48, 11.05, 3.29], [8.49, 7.11, 3.99], [7.23, 13.66, 4.58], [1.09, 5.82, 13.71], [2.9, 14.15, 8.31], [0.72, 0.51, 3.96], [5.86, 5.39, 6.26], [8.37, 3.63, 8.77], [0.81, 13.56, 7.39], [10.93, 13.7, 10.54], [13.49, 3.99, 11.18], [5.67, 13.66, 1.18], [5.39, 14.19, 5.91], [7.5, 9.83, 8.03], [3.21, 1.66, 11.69], [1.11, 5.34, 11.42], [13.11, 3.01, 7.55], [11.93, 10.85, 11.64], [5.06, 7.09, 12.38], [3.3, 11.42, 13.24], [5.33, 2.89, 0.79], [0.76, 13.81, 14.1], [12.13, 12.62, 5.85], [6.45, 7.71, 1.52], [5.9, 14.13, 13.26], [7.9, 11.62, 9.53], [1.32, 10.79, 4.44], [4.42, 5.18, 0.97], [2.63, 6.45, 7.12], [12.44, 2.38, 0.19], [10.25, 9.83, 10.46], [13.52, 7.62, 2.89], [10.43, 13.84, 14.13], [9.92, 5.2, 1.76], [14.22, 7.35, 8.59], [13.23, 14.07, 10.43], [3.18, 4.98, 8.75], [9.11, 3.09, 1.13], [2.88, 0.03, 3.25], [10.12, 0.22, 8.5], [0.68, 10.4, 0.75], [2.65, 8.94, 5.17], [8.65, 9.16, 12.26], [13.6, 9.2, 12.16], [2.4, 4.08, 0.26], [5.23, 12.08, 12.18], [4.42, 3.71, 11.63], [11.29, 6.31, 12.99], [2.59, 8.58, 10.09], [5.87, 12.6, 8.7]]}}, "density": {"method": "The volume that VASP's r²SCAN+rVV10 gave after the learned potential's quench.", "known_error": "It was about 4% under the measured density in 32 chalcogenide glasses and films.", "g_per_cm3": 4.59}, "thermal_conductivity": {"method": "Calculated by the harmonic theory of Allen and Feldman, in r²SCAN+rVV10 without spin, by our plane-wave PAW DFT code. That relaxed the cell's atoms again at its volume, to 0.003 eV/Å, and found its force constants by perturbation theory, at 420 eV and Γ. They were interpolated to 4×4×4 wavevectors. The long-ranged forces of the Born charges are left out in this cell, where the filled and empty levels at that k-point, which may be a defect's, lie within 0.5 eV, and the levels there are smeared by 0.05 eV. A mode's diffusivity sums its couplings to the others by the heat flux, and we gave that sum's delta function a Gaussian's standard deviation of 0.33 meV, which is four spacings of the lower half of the modes. The modes have Bose–Einstein statistics, and the structure is frozen at every temperature. Anharmonicity, the long free paths of sound waves, any electrons' heat and a film's interfaces are left out.", "known_error": "It usually reads low, and it failed its check on changes. For about 35 chalcogenide glasses and films at room temperature, it gave a median of about 0.75 of the measured value, and 0.6 to 1.15 for eight in ten. Most bulk selenides read about 0.7, as did Ge₂Sb₂Te₅, the best-measured film, while one laboratory's films and two Te-rich glasses mostly read high. It followed the changes among bulk Ge–Ga–Se glasses, but among like tellurides it did worse than assuming none. Other temperatures are unchecked, and many such glasses soften or crystallise below 600 K.", "at_300_k_w_per_m_k": 0.143, "along_x_y_and_z_at_300_k_w_per_m_k": [0.147, 0.134, 0.149], "by_temperature_w_per_m_k": {"100 K": 0.134, "150 K": 0.139, "200 K": 0.142, "250 K": 0.143, "300 K": 0.143, "400 K": 0.144, "500 K": 0.144, "600 K": 0.144}}, "run_times": ["r²SCAN+rVV10 relaxation, perturbation theory and Allen–Feldman sums in our DFT code (101 atoms): 4,000 s on 16 vCPUs (AMD EPYC)."]}